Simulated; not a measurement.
{"formula": "In3Sn3Se8", "space_group": "R-3m", "property": "relaxed structure and formation energy", "method": {"name": "r²SCAN+rVV10", "program": "dft"}, "notes": ["A learned potential took the relaxation's first steps, and DFT finished it. No distortion of lower symmetry was looked for, except any that an order of spins or orbitals brings, so the crystal may be unstable against one.", "The values with spin–orbit coupling rest on a further run, with no atom moved. All the others leave it out.", "The hull is built from a list of measured and predicted phases of these elements, in the same method. Most of those were relaxed by a learned potential and then loosely by DFT, which in a few left the potential's cell as it was.", "The states at the Fermi level are averaged over about 0.1 eV.", "A label such as In1 counts that element's sites, in the structure's order.", "The formation energy is relative to fcc In, grey Sn and trigonal Se.", "Our list of phases has no other structure of this formula, so none was compared."], "values": {"formation_energy_eV_per_atom": -0.471, "energy_above_hull_meV_per_atom": 108, "cohesive_energy_eV_per_atom": 3.33, "band_gap_eV": 0.0, "states_at_fermi_level_per_eV_per_atom": 0.48, "unenhanced_sommerfeld_coefficient_mJ_per_K2_per_mol_of_atoms": 1.14, "density_g_per_cm3": 5.56, "volume_Å3_per_atom": 28.41, "magnetic_order": "none", "formation_energy_with_spin_orbit_eV_per_atom": -0.466, "band_gap_with_spin_orbit_eV": 0.0, "states_at_fermi_level_with_spin_orbit_per_eV_per_atom": 0.48, "dimensions_of_bonding": 3, "is_polar": false, "nearest_neighbours_Å": {"In–Se": 2.58, "Sn–Se": 2.88}, "neighbours": {"In1": "6 Se at 2.78 Å [InSe₆ octahedron]", "In2": "4 Se (1 at 2.58 and 3 at 2.63 Å) [InSe₄ tetrahedron]", "Sn": "6 Se (2 at 2.88 and 4 at 2.92 Å) [SnSe₆ octahedron, angles 82 to 98°]", "Se1": "1 In at 2.58 Å and 3 Sn at 2.88 Å", "Se2": "2 In at 2.63 and 2.78 Å and 2 Sn at 2.92 Å"}, "lowest_mixture_of_other_formulas": [{"formula": "In2Se3", "space_group": "I4_1/amd", "share_of_atoms": 0.536, "formation_energy_eV_per_atom": -0.674, "structure_is_by_analogy": true}, {"formula": "SnSe", "space_group": "Pnma", "share_of_atoms": 0.357, "formation_energy_eV_per_atom": -0.478, "structure_is_from": "the Materials Project"}, {"formula": "SnSe2", "space_group": "P-3m1", "share_of_atoms": 0.107, "formation_energy_eV_per_atom": -0.443, "structure_is_from": "the Materials Project"}], "energy_above_that_mixture_meV_per_atom": 108}, "structure": {"cell": {"a": 8.093, "c": 21.034}, "sites": [["In", "3a", 0, 0, 0], ["In", "6c", 0, 0, 0.369], ["Sn", "9d", 0.5, 0, 0.5], ["Se", "6c", 0, 0, 0.2465], ["Se", "18h", 0.1581, 0.8419, 0.0801]], "relaxed_in": "r²SCAN+rVV10", "before_relaxation": {"source": "a calculated one from the Alexandria database", "space_group": "R-3m", "cell": {"a": 8.249, "c": 21.201}, "sites": [["In", "3a", 0, 0, 0], ["In", "6c", 0, 0, 0.3699], ["Sn", "9d", 0.5, 0, 0.5], ["Se", "6c", 0, 0, 0.2456], ["Se", "18h", 0.1575, 0.8425, 0.081]]}}, "notes_on_the_results": {"notes": ["Through its 6 Se, In1 shares edges with 6 Sn, and corners with 6 In (In–Se–In 122°). Through its 4 Se, In2 shares corners with 3 In (In–Se–In 122°) and 9 Sn. Through its 6 Se, Sn shares edges with 2 In and 4 Sn, and corners with 6 In.", "No lower state came from starting with parallel or opposed spins."], "on_the_method": {"known_error": "On compounds with a large volume per atom in our tests, it missed measured formation enthalpies by 0.06 eV per atom and volumes by 1.7% on average. Its competing phases and elements may have used any of our builds. Put on one zero, their energies agreed within 0.13 meV per atom in nine of ten, but about one magnetic run in fifty ended in another state."}}, "run_times": {"relaxation_and_ground_state": ["The learned potential PET-MAD, first guess at the structure, which DFT may not use (14 atoms): 11 s on 4 vCPUs (Intel Xeon).", "r²SCAN+rVV10 single point, 3 runs (14 atoms): from 19 s (108 k-points, light settings) to 27 s (3×3×3 k-mesh, spin-polarised) on 4 vCPUs (Intel Xeon), summing to 72 s.", "r²SCAN+rVV10 single point, 7 runs: from 8 s (14 atoms, 108 k-points, spin-polarised, light settings) to 52 s (28 atoms, 54 k-points, spin-polarised, light settings) on 16 vCPUs (Intel Xeon), summing to 2.5 min.", "r²SCAN+rVV10 relaxation (14 atoms, 100 k-points, 5 steps): 19 s on 16 vCPUs (Intel Xeon).", "r²SCAN+rVV10 single point with band energies (14 atoms, 5×5×5 k-mesh, bands at 65 k-points): 23 s on 16 vCPUs (Intel Xeon).", "r²SCAN+rVV10 single point with density of states (14 atoms, 4×4×4 k-mesh, 8×8×8 k-mesh for the density of states): 12 s on 16 vCPUs (Intel Xeon).", "r²SCAN+rVV10+SOC single point with density of states (14 atoms, 4×4×4 k-mesh, 8×8×8 k-mesh for the density of states): 40 s on 16 vCPUs (Intel Xeon).", "Together these used 71 vCPU-minutes."]}}